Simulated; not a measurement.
{"formula": "Cs2LiVF6", "space_group": "C2/m", "property": "effective masses", "method": {"name": "r²SCAN+U without spin–orbit coupling or phonons, as the bare bands' conductivity masses, averaged over each edge's carriers at 300 K", "program": "The DFT code and BoltzTraP2 26.3.1"}, "notes": ["A carrier's mass is the harmonic mean over directions.", "The distance to the next band is the least at one k-point, among the states within 0.1 eV of the edge.", "A density-of-states mass is that of one band with both spins which would hold as many carriers.", "The moments are held in their order, which a real crystal may have lost at 300 K. Another order, even of nearly the same energy, can halve or double a heavy mass.", "Values are capped at 50 mₑ. A heavier mass is only rough, and the interpolation's noise can make it far too light.", "These masses can depend strongly on the U, and with the same U two codes differed by a quarter in one of our tests. Real carriers in such a crystal may hop as small polarons, which are left out.", "Coordinates of k are in the reciprocal axes of the conventional cell.", "The remaining notes are on the crystal's structure and ground state.", "In our tests on five chlorides and bromides, the gap in r²SCAN with a U was up to 1.5 eV too narrow. We have tested no fluoride, whose gap may be several eV too narrow.", "r²SCAN+U can choose the wrong magnetic order, or give one to a crystal that really has none.", "With a U, an order of the d orbitals can distort a crystal far more than it really does."], "caution": "Some of these results are doubtful; see the notes after them.", "structure": {"cell": {"a": 10.875, "b": 6.216, "c": 5.099, "beta": 90.23}, "sites": [["Cs", "4i", 0.333, 0, 0.2241], ["Li", "2a", 0, 0, 0], ["V", "2c", 0, 0, 0.5], ["F", "4i", 0.1399, 0, 0.745], ["F", "8j", 0.0704, 0.2118, 0.2672]], "relaxed_in": "r²SCAN+U (U = 1 eV on V)", "starting_structure": "a calculated one, made by putting other elements into a structure from the Materials Project or the Crystallography Open Database and relaxing it with the learned potential PET-OMat"}, "values": {"electron_mass_mₑ": "over 50", "electron_masses_by_direction_mₑ": {"along c": 35, "along b": "over 50", "along a": "over 50"}, "electron_density_of_states_mass_mₑ": 18, "effective_density_of_conduction_states_at_300_K_per_cm3": 2e+21, "conduction_bottom_at": "zone-boundary point k = (1, 0, −0.5)", "distance_to_the_next_conduction_band_of_its_spin_eV": 2.11, "distance_to_the_conduction_bottom_of_the_other_spin_eV": 1.23, "hole_mass_mₑ": 18, "hole_masses_by_direction_mₑ": {"along c": 6.8, "along b": "over 50", "along a": "over 50"}, "hole_density_of_states_mass_mₑ": 13, "effective_density_of_valence_states_at_300_K_per_cm3": 1.2e+21, "valence_top_at": "zone-boundary point k = (0.5, 0.5, −0.5)", "distance_to_the_next_valence_band_of_its_spin_eV": 0.0, "distance_to_the_valence_top_of_the_other_spin_eV": "over 3"}, "ground_state": {"method": "r²SCAN+U", "program": "dft", "energy_above_hull_meV_per_atom": 14, "magnetic_order": "ferromagnetic", "kind_of_order_is_decided_in_this_method": false}, "notes_on_the_results": {"notes": ["Electrons, whose edge lies at the zone-boundary point k = (1, 0, −0.5): 35.2 mₑ along c, 160 along b and 1800 along a, with a harmonic mean of 85. Their density-of-states mass, that of one band with both spins which would hold as many carriers as all their valleys do, is 18.3 mₑ. At the edge's own wavevector, the next band of its spin lies 2.29 eV higher. Among the states within 0.1 eV of the edge, that vertical distance falls to about 2.11 eV. The other spin's edge lies about 1.23 eV higher.", "The valence band comes within 0.02 eV of its top at the zone-boundary point k = (1, 0, −0.5) too.", "Holes, whose edge lies at the zone-boundary point k = (0.5, 0.5, −0.5): 6.81 mₑ along c, 100 along b and 180 along a, with a harmonic mean of 18.5. Their band comes within 0.02 eV of that edge at the zone-boundary point k = (1, 0, −0.5), where the gap counts as direct. Their density-of-states mass, that of one band with both spins which would hold as many carriers as all their valleys do, is 13.1 mₑ. At the edge's own wavevector, the next band of its spin lies 0.18 eV lower. Among the states within 0.1 eV of the edge, that vertical distance falls to zero. The other spin's edge lies about 3.45 eV lower.", "HSE06 puts the conduction bottom near k = (1, 0.33, −0.5), so the electrons' masses may differ from these.", "HSE06 puts the valence top near k = (1, 0.33, −0.5), so the holes' masses may differ from these.", "The gap of these bands, 1.81 eV, is well under HSE06's, 3.62, but HSE06 can overstate the gaps of such compounds, so either may be the nearer.", "The remaining notes are on the crystal's structure and ground state.", "The crystal's structure is within 0.1 Å of space group P-3m1.", "The crystal's relaxation began in space group P-3m1 with 10 atoms in the primitive cell, and didn't keep that symmetry.", "The magnetic order is undecided, since the lowest states are too close to rank with confidence.", "The gap depends on the order: in r²SCAN+U and on the same k-points, another state, with opposed spins and no net moment, has a gap that is 0.08 eV wider."], "on_the_method": {"known_error": "We have no test on magnets or on bands as narrow as its electrons' and holes', whose masses depend strongly on the functional and the U, and whose real carriers often hop as small polarons."}}, "run_times": {"this_property": ["r²SCAN+U single point with band energies, 5 runs (10 atoms, 240 k-points, spin-polarised): from 19 s to 39 s (both of those: bands at 320 k-points) on 16 vCPUs, summing to 2.2 min.", "BoltzTraP2, band interpolation and Boltzmann transport (10 atoms, 3 bands, 350 irreducible k-points): 5 s on 4 vCPUs (Intel Xeon).", "Together these used 36 vCPU-minutes."]}}